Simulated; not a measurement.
{"formula": "SrMg2NiF8", "space_group": "Cmmm", "property": "altermagnetism and spin splitting", "method": {"name": "r²SCAN+U (U = 2.4 eV on Ni)", "program": "dft", "known_error": "Its classing of a given order agreed with a second analysis for all 137 antiferromagnets in our tests, so it is as sure as the calculated order and structure."}, "notes": ["These values belong to the calculated collinear order, which may well not be the real one, and another order would have others.", "In the calculated order, spins are opposed in half of the Ni–Ni pairs at 4.88 Å and in all at 6.48 Å. The real crystal's pattern can be another.", "The remaining notes are on the crystal's structure and ground state.", "In our tests on five chlorides and bromides, the gap in r²SCAN with a U was up to 1.5 eV too narrow. We have tested no fluoride, whose gap may be several eV too narrow.", "r²SCAN+U can choose the wrong magnetic order, or give one to a crystal that really has none."], "caution": "The crystal's structure or ground state is in some doubt; see the notes after the results.", "values": {"is_altermagnet": false, "largest_spin_moment_within_a_sphere_μB": 1.76}, "structure": {"cell": {"a": 6.789, "b": 7, "c": 6.477}, "sites": [["Sr", "2a", 0, 0, 0], ["Mg", "4l", 0, 0.5, 0.2648], ["Ni", "2d", 0, 0, 0.5], ["F", "4i", 0, 0.3327, 0], ["F", "4j", 0, 0.3014, 0.5], ["F", "8o", 0.2129, 0, 0.2864]], "relaxed_in": "r²SCAN+U (U = 2.4 eV on Ni)", "starting_structure": "a calculated one from the Alexandria database"}, "ground_state": {"method": "r²SCAN+U", "program": "dft", "energy_above_hull_meV_per_atom": 94, "magnetic_order": "antiferromagnetic", "kind_of_order_is_decided_in_this_method": false}, "notes_on_the_results": {"notes": ["It isn't an altermagnet, since a translation takes one spin's atoms to the other's, which makes the two spins' bands the same at every k-point. None of the orders that were searched is one.", "The remaining notes are on the crystal's structure and ground state.", "The magnetic order is undecided, since the lowest states are too close to rank with confidence.", "The gap depends on the order: in r²SCAN+U and on the same k-points, another state, with a net moment of 2.0 μB per formula unit, has a gap that is 0.14 eV narrower."]}}